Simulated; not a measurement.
{"formula": "Ba2Pb", "space_group": "Pnma", "property": "elastic stiffness", "method": {"name": "r²SCAN, from the stresses under strains of about 1% with the atoms relaxed, at 0 K", "program": "dft", "known_error": "In our tests of r²SCAN on semiconductors and insulators without moments, the bulk modulus was typically 6% from the measured one (167 crystals), and the shear modulus 4%, mostly too high (57)."}, "notes": ["The constants are the independent ones, in Voigt's notation, with x along a and y in the plane of a and b.", "The first three moduli are a polycrystal's, as Hill's means of Reuss's and Voigt's bounds, and they give the sound speeds and the Debye temperature. The hydrostatic bulk modulus is a single crystal's, in the limit of zero pressure. The minimum conductivity is Cahill's estimate of what vibrations alone would carry in the same solid fully disordered, at high temperature, and isn't the crystal's.", "An elastically stable crystal can still have unstable vibrations.", "The values leave out spin–orbit coupling.", "The remaining notes are on the crystal's structure and ground state.", "The ground state's two gaps alone don't show whether spin–orbit coupling has inverted the bands.", "Without spin–orbit coupling, the gap in r²SCAN of a compound of Pb, Bi or Po can be far wider than the real one, as it is in PbTe and Bi₂Te₃."], "structure": {"cell": {"a": 8.855, "b": 5.741, "c": 10.702}, "sites": [["Ba", "4c", 0.0184, 0.25, 0.1791], ["Ba", "4c", 0.1547, 0.25, 0.5806], ["Pb", "4c", 0.2491, 0.25, 0.8995]], "relaxed_in": "r²SCAN", "starting_structure": "a calculated one from the Materials Project"}, "values": {"bulk_modulus_GPa": 20.3, "shear_modulus_GPa": 10.8, "young_modulus_GPa": 27.6, "poisson_ratio": 0.27, "elastically_stable": true, "elastic_constants_GPa": {"C11": 23.6, "C12": 14.3, "C13": 13.6, "C22": 36.8, "C23": 17.3, "C33": 38.3, "C44": 9.7, "C55": 12.3, "C66": 16.7}, "density_g_per_cm3": 5.88, "hydrostatic_bulk_modulus_GPa": 19.6, "bulk_modulus_bounds_GPa": [19.6, 21.0], "shear_modulus_bounds_GPa": [10.4, 11.3], "universal_anisotropy_index": 0.52, "bulk_over_shear_modulus": 1.87, "young_moduli_along_x_y_z_GPa": [16.5, 25.4, 27.5], "linear_compressibilities_along_x_y_z_per_TPa": [29.8, 10.5, 10.8], "longitudinal_sound_speed_km_per_s": 2.43, "transverse_sound_speed_km_per_s": 1.36, "mean_sound_speed_km_per_s": 1.51, "debye_temperature_K": 126, "minimum_lattice_thermal_conductivity_W_per_m_K": 0.23}, "ground_state": {"method": "r²SCAN", "program": "dft", "energy_above_hull_meV_per_atom": 0, "magnetic_order": "none"}, "run_times": {"this_property": ["r²SCAN relaxation in a fixed cell for the elastic constants, 6 runs (12 atoms, 672 k-points): from 3.5 min to 5.3 min (both of those: 4 steps) on 16 vCPUs (AMD EPYC), summing to 27 min."]}}